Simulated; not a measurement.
{"formula": "YCoSiN", "space_group": "P4/nmm", "property": "Bader charges", "method": {"name": "r²SCAN, with Bader's analysis of the density", "program": "our DFT code", "known_error": "In our tests on over 100 crystals, our DFT code's and VASP's mean charges of an element differed by 0.01 e in the median, and by about 0.3 e at most, in perchlorates, where our DFT code's match a calculation with all the electrons."}, "notes": ["A Bader charge is not an oxidation state: in a salt it's usually smaller, and in an alloy it also counts how the atoms share the space.", "Our own script averages the atoms' charges, and gives any maximum of the density on a bond between two like atoms of a non-metal or metalloid to those atoms.", "Electrons between the atoms, as in an electride, count as an atom's unless the density has a maximum there."], "structure": {"origin_choice": 2, "cell": {"a": 3.668, "c": 8.014}, "sites": [["Y", "2c", 0.25, 0.25, 0.341], ["Co", "2a", 0.75, 0.25, 0], ["Si", "2c", 0.25, 0.25, 0.8474], ["N", "2c", 0.25, 0.25, 0.6276]], "relaxed_in": "r²SCAN", "starting_structure": "a calculated one from the Alexandria database"}, "values": {"mean_charges_e": {"Y": 1.96, "Co": -0.75, "Si": 0.95, "N": -2.16}, "mean_basin_volumes_Å3": {"Y": 13.6, "Co": 13.8, "Si": 10.4, "N": 16.1}}, "ground_state": {"method": "r²SCAN", "program": "our DFT code", "energy_above_hull_meV_per_atom": 44, "magnetic_order": "none"}, "run_times": {"this_property": ["Our DFT code, r²SCAN single point with Bader charges (8 atoms, 784 k-points): 25 s on 4 vCPUs (AMD EPYC)."]}}